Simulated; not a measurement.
{"formula": "PdCuAg14", "space_group": "Amm2", "property": "plasma frequency and Fermi velocity", "method": {"name": "r²SCAN", "program": "The DFT code and BoltzTraP2 26.3.1", "known_error": "In our tests on 28 metals, its plasma frequencies missed the measured ones by 13% in the median and were mostly too high, most of all in the magnets Fe and FeSn, at 1.7 and 2.6 times the measured."}, "notes": ["BoltzTraP2 interpolated the bands from 2496 irreducible k-points. The sums over the Fermi surface are at 300 K, without spin–orbit coupling. The plasma frequency is Drude's, unscreened. All electrons are taken to have one mean free path λ, which isn't calculated. Correlations that make electrons heavier are left out."], "structure": {"cell": {"a": 9.386, "b": 5.739, "c": 9.978}, "sites": [["Pd", "2a", 0, 0, 0], ["Cu", "2a", 0, 0, 0.5002], ["Ag", "2b", 0.5, 0, 0.1678], ["Ag", "2b", 0.5, 0, 0.6671], ["Ag", "4c", 0.2455, 0, 0.336], ["Ag", "4c", 0.2497, 0, 0.8348], ["Ag", "4d", 0, 0.2495, 0.7517], ["Ag", "4e", 0.5, 0.249, 0.4183], ["Ag", "8f", 0.2433, 0.2484, 0.5829]], "relaxed_in": "r²SCAN", "starting_structure": "a calculated one from the Alexandria database"}, "values": {"plasma_frequency_eV": 7.2, "rms_fermi_velocity_1e5_m_per_s": 11.3, "resistivity_times_mean_free_path_1e-16_ohm_m2": 11.4, "lowest_plasma_frequency_eV": 6.56, "highest_plasma_frequency_eV": 8.15, "resistivity_times_mean_free_path_along_best_axis_1e-16_ohm_m2": 9.51, "resistivity_times_mean_free_path_along_worst_axis_1e-16_ohm_m2": 13.0}, "ground_state": {"method": "r²SCAN", "program": "dft", "energy_above_hull_meV_per_atom": 30, "magnetic_order": "none"}, "notes_on_the_results": {"notes": ["The plasma frequency is 8.15 eV along a, 6.78 along b and 6.56 along c, with a root mean square of 7.20. On their own k-mesh, these sums have 0.26 states per eV and atom at the Fermi level.", "The resistivity times λ is 9.51 × 10⁻¹⁶ Ω m² along a, 12.5 along b and 13.0 along c, with a harmonic mean of 11.4."]}, "run_times": {"this_property": ["r²SCAN single point with band energies, 14 runs (16 atoms, 180 k-points): from 28 s (bands at 63 k-points) to 2.1 min (bands at 468 k-points) on 16 vCPUs, summing to 20 min.", "BoltzTraP2, band interpolation and Boltzmann transport, 5 runs (16 atoms): from 10 s (8 bands, 365 irreducible k-points) to 47 s (8 bands, 2,496 irreducible k-points) on 4 vCPUs, summing to 1.7 min.", "Together these used 5.3 vCPU-hours."]}}